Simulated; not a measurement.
{"formula": "ZnSO4·7H2O", "space_group": "P2_12_12_1", "property": "the elastic constants, and the bulk, shear and Young's moduli", "method": {"name": "small strains, starting from the crystal as relaxed in optB88-vdW", "program": "VASP 6.6.1", "run_in": "optB88-vdW", "as_run": ["VASP strained the relaxed crystal, in optB88-vdW."], "in_general": "The cell is strained slightly along each independent direction, its atoms are relaxed, and the elastic constants are read from the stresses, in the ground state's own method and magnetic order. The moduli are Hill's means for a dense polycrystal at 0 K. They say how a perfect crystal gives at first, and nothing of when it yields or breaks. Our DFT code, VASP or ABINIT gives the forces and stresses, and our own scripts fit the constants to them. Outside our DFT code they also relax the atoms, and they correct VASP's stress for its cutoff.", "caveats": ["The moduli of chains, molecules or separate atoms can depend strongly on how dispersion forces are treated. In our tests on seven such crystals, rVV10 multiplied r²SCAN's bulk modulus by 1.0 to 2.1, most in a noble gas and least in those with hydrogen bonds."]}, "notes": ["VASP strained the relaxed crystal, in optB88-vdW.", "The moduli of chains, molecules or separate atoms can depend strongly on how dispersion forces are treated. In our tests on seven such crystals, rVV10 multiplied r²SCAN's bulk modulus by 1.0 to 2.1, most in a noble gas and least in those with hydrogen bonds."], "values": {"bulk_modulus_in_GPa": 29, "shear_modulus_in_GPa": 12, "Young's_modulus_in_GPa": 31}, "structure": {"cell": {"a": 6.696, "b": 11.849, "c": 11.983}, "sites": [["Zn", "4a", 0.0407, 0.083, 0.3956], ["H", "4a", -0.0122, 0.517, 0.3656], ["H", "4a", 0.0122, 0.8972, 0.5256], ["H", "4a", 0.0232, 0.6381, 0.8859], ["H", "4a", 0.0529, 0.5682, 0.4814], ["H", "4a", 0.1031, 0.2682, 0.2768], ["H", "4a", 0.1321, 0.7661, 0.1981], ["H", "4a", 0.088, 0.9057, -0.004], ["H", "4a", 0.2249, 0.5824, 0.9372], ["H", "4a", 0.1616, 0.7795, 0.9648], ["H", "4a", 0.196, 0.8787, 0.4452], ["H", "4a", 0.1856, 0.4208, 0.7253], ["H", "4a", 0.197, 0.9198, 0.7219], ["H", "4a", 0.2424, 0.544, 0.68], ["H", "4a", 0.2546, 0.9528, 0.2464], ["S", "4a", 0.0029, 0.2228, 0.8258], ["O", "4a", 0.0004, 0.2452, 0.332], ["O", "4a", 0.0178, 0.3495, 0.8261], ["O", "4a", 0.0675, 0.501, 0.4335], ["O", "4a", 0.0729, 0.1769, 0.9343], ["O", "4a", 0.0651, 0.9179, 0.4517], ["O", "4a", 0.1075, 0.6319, 0.9536], ["O", "4a", 0.1329, 0.1775, 0.7322], ["O", "4a", 0.2073, 0.6875, 0.6948], ["O", "4a", 0.1913, 0.0288, 0.2424], ["O", "4a", 0.1853, 0.8607, 0.9519], ["O", "4a", 0.2414, 0.5381, 0.1665]], "relaxed_in": "optB88-vdW", "starting_structure": "a measured one from the Crystallography Open Database"}, "notes_on_the_results": {"notes": ["Elastic constants in GPa (atoms relaxed under strains of about 1%, x along a and y in the plane of a and b): C₁₁ = 41.7, C₁₂ = 24.1, C₁₃ = 23.9, C₂₂ = 45.5, C₂₃ = 22.3, C₃₃ = 37.1, C₄₄ = 12.2, C₅₅ = 11.0, C₆₆ = 19.3.", "A polycrystal, by Hill's mean: bulk modulus 29.3 GPa, shear modulus 11.6 GPa, Young's modulus 30.7 GPa, Poisson's ratio 0.33."]}, "run_times": {"this_calculation": ["The learned potential PET-OMat, finite-difference Hessian to precondition DFT's relaxation, 7 runs (108 atoms): 51 to 85 s each on 4 vCPUs (AMD EPYC), summing to 9.3 min.", "VASP, optB88-vdW relaxation in a fixed cell for the elastic constants, 7 runs (108 atoms, 24 k-points): from 26 min (2 steps) to 1.7 h (5 steps) on 32 vCPUs, summing to 7.7 h.", "Together these used 247 vCPU-hours."]}}